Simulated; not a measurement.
{"formula": "C14H8N6Ni2", "space_group": "C2/c", "property": "band gap and magnetic moments under pressure", "method": {"name": "r²SCAN+rVV10, from cells of slightly less and more volume with the shape and atoms relaxed, at 0 K", "program": "dft", "known_error": "In our tests of r²SCAN on nine mostly stiff crystals without moments, the gap's dE/d ln V was on average 1.0 eV from the measured one and its dE/dP 7 meV per GPa, though a soft crystal's error per GPa can be many times that, and those tests say nothing of a magnet's slopes."}, "notes": ["Its molecules, chains or layers are only weakly bound to one another, so the modulus, and any slope per GPa, is rough.", "The remaining notes are on the crystal's structure and ground state.", "Without a U, the gap in r²SCAN+rVV10 of a compound with moments on an open d shell can be several times too narrow.", "r²SCAN+rVV10 can choose the wrong magnetic order, or give one to a crystal that really has none."], "caution": "The crystal's structure or ground state is in some doubt; see the notes after the results.", "values": {"gap_slope_with_pressure_meV_per_GPa": -104, "gap_slope_with_log_volume_eV": 2.37, "least_direct_gap_slope_with_log_volume_eV": 2.11, "log_moment_slope_with_log_volume": -0.02, "hydrostatic_bulk_modulus_GPa": 22.9}, "structure": {"cell": {"a": 6.464, "b": 16.583, "c": 11.714, "beta": 91.54}, "sites": [["Ni", "4a", 0, 0, 0], ["Ni", "4e", 0, 0.3689, 0.25], ["C", "8f", 0.0458, 0.2919, 0.9006], ["C", "8f", 0.0949, 0.1977, 0.217], ["C", "8f", 0.1235, 0.3676, 0.8758], ["C", "8f", 0.1545, 0.2245, 0.8658], ["C", "8f", 0.1807, 0.0737, 0.5643], ["C", "8f", 0.1951, 0.1272, 0.1844], ["C", "8f", 0.1951, 0.0281, 0.8963], ["N", "8f", 0.169, 0.2711, 0.1902], ["N", "8f", 0.1818, 0.4494, 0.1668], ["N", "8f", 0.2044, 0.3829, 0.3887], ["H", "8f", 0.0435, 0.4218, 0.9011], ["H", "8f", 0.0959, 0.2845, 0.5535], ["H", "8f", 0.0987, 0.1647, 0.8834], ["H", "8f", 0.1357, 0.0688, 0.208]], "relaxed_in": "r²SCAN+rVV10", "starting_structure": "a measured one from the Crystallography Open Database"}, "ground_state": {"method": "r²SCAN+rVV10", "program": "dft", "energy_above_hull_meV_per_atom": 227, "band_gap_eV": 2.59, "magnetic_order": "ferromagnetic", "kind_of_order_is_decided_in_this_method": false}, "notes_on_the_results": {"notes": ["With 2% less and more volume (steps of 0.02 in ln V), and the shape and atoms relaxed, in the same magnetic order, the pressure changes by +0.50 and −0.42 GPa, which is a bulk modulus of 22.9 GPa. Each 1% of volume changes a by 0.21%, b by 0.22% and c by 0.56%, and the angles too.", "The r²SCAN+rVV10 gap changes by −51 meV when squeezed and by +44 meV when stretched, so dE/d ln V is 2.37 eV and dE/dP is −103.7 meV per GPa.", "The least direct gap changes by −46 meV when squeezed and by +38 meV when stretched, so its dE/d ln V is 2.11 eV and its dE/dP is −92.2 meV per GPa.", "The integral of the spin density's size, which is 0.07 μB per atom, changes by +0.04% when squeezed and by −0.04% when stretched, so d ln m/d ln V is −0.02. The net moment doesn't change.", "The remaining notes are on the crystal's structure and ground state.", "The magnetic order is undecided, since the lowest states are too close to rank with confidence."]}, "run_times": {"this_property": ["r²SCAN+rVV10 relaxation in a fixed cell, 7 runs (60 atoms, 72 k-points, spin-polarised): from 35 s (1 step) to 2.3 min (8 steps) on 16 vCPUs (AMD EPYC), summing to 11 min.", "r²SCAN+rVV10 single point with band energies, 3 runs (60 atoms, 72 k-points, bands at 59 k-points, spin-polarised): 38 to 58 s each on 16 vCPUs (AMD EPYC), summing to 2.4 min.", "Together these used 3.4 vCPU-hours."]}}